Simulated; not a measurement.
{"formula": "ThWO4(TeO3)", "space_group": "P2_1/c", "property": "effective masses", "method": {"name": "r²SCAN without spin–orbit coupling or phonons, as the bare bands' conductivity masses, averaged over each edge's carriers at 300 K", "program": "The DFT code and BoltzTraP2 26.3.1", "known_error": "We have no test on the bands of thorium, whose masses depend strongly on the functional."}, "notes": ["A carrier's mass is the harmonic mean over directions.", "The distance to the next band is the least at one k-point, among the states within 0.1 eV of the edge.", "In reality an actinide's 5f bands are much changed by spin–orbit coupling and by correlation, which are left out, so the figures for any edge that is made of them are only a rough guide.", "The remaining notes are on the crystal's structure and ground state.", "In a wide-gap oxide of Ti, V, Nb, Ta, Mo or W, the gap in r²SCAN is typically 0 to 15% below the measured edge of absorption, by our tests."], "structure": {"cell": {"a": 4.129, "b": 8.567, "c": 15.392, "beta": 92.88}, "sites": [["Th", "4e", 0.0037, 0.1373, 0.2752], ["W", "4e", 0.1046, 0.151, 0.5548], ["Te", "4e", 0.4167, 0.575, 0.6074], ["O", "4e", 0.003, 0.0868, 0.4357], ["O", "4e", 0.0078, 0.096, 0.848], ["O", "4e", 0.0281, 0.1477, 0.0405], ["O", "4e", 0.0374, 0.1366, 0.6758], ["O", "4e", 0.4726, 0.6458, 0.9449], ["O", "4e", 0.4909, 0.7333, 0.1688], ["O", "4e", 0.4934, 0.0699, 0.1991]], "relaxed_in": "r²SCAN", "starting_structure": "a measured one from the Crystallography Open Database"}, "values": {"electron_mass_mₑ": 2.3, "electron_masses_by_direction_mₑ": {"along b": 1.7, "at 15° from the normal to the bc plane": 2.0, "at 15° from c": 4.1}, "electron_density_of_states_mass_mₑ": 2.0, "effective_density_of_conduction_states_at_300_K_per_cm3": 7.2e+19, "conduction_bottom_at": "Γ", "distance_to_the_next_conduction_band_eV": 0.0, "hole_mass_mₑ": 1.5, "hole_masses_by_direction_mₑ": {"at 5° from the normal to the ab plane": 0.83, "at 5° from a": 1.9, "along b": 3.0}, "hole_density_of_states_mass_mₑ": 1.6, "effective_density_of_valence_states_at_300_K_per_cm3": 5e+19, "valence_top_at": "Γ", "distance_to_the_next_valence_band_eV": 0.19}, "ground_state": {"method": "r²SCAN", "program": "dft", "energy_above_hull_meV_per_atom": 0, "magnetic_order": "none"}, "run_times": {"this_property": ["r²SCAN single point with band energies, 6 runs (40 atoms, 16 k-points): from 22 s (bands at 36 k-points) to 2.1 min (bands at 213 k-points) on 16 vCPUs (AMD EPYC), summing to 7.1 min.", "BoltzTraP2, band interpolation and Boltzmann transport (40 atoms, 14 bands, 582 irreducible k-points): 20 s on 4 vCPUs (AMD EPYC).", "Together these used 1.9 vCPU-hours."]}}